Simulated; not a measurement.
{"material": "amorphous Si₅₇Sc₂₃Y₂₀ oxynitride with 29% N", "family": "silicate, aluminate and oxynitride glasses", "design": {"Al": 0, "Mg": 0, "Sr": 0, "La": 0, "Y": 20, "Sc": 23, "Ta": 0, "Ti": 0, "nitrogen": 29}, "nominal_atomic_percent": {"Si": 22.27, "Sc": 8.99, "Y": 7.82, "O": 43.25, "N": 17.67}, "method": "A learned potential (a NEP fitted to r²SCAN) cooled 16 melts of about 400 atoms from 3943 K at 7 K/ps in LAMMPS. Anions were kept from pairing in the melts, and any percentage of N in the name is of the anions. The densities and neighbours are the potential's, at 300 K, over the 16 that stayed amorphous. The mean coordination counts the anions around a cation, which lie within 2.75 Å of Sc, 2.1 Å of Si and 3 Å of Y, or 0.1 Å more for nitrogen. The neighbours are counted in the same way. The rest are means over small cells, which the potential quenched faster. r²SCAN in the DFT code relaxed the atoms without spin, in a cell whose volume the potential had set, and HSE06 was run on the result. A gap lies between a cell's highest filled and lowest empty levels at Γ, so tail and defect states count. The formation energy is from the elements' crystals and O₂ and N₂ molecules, with no correction. The quench is many orders of magnitude faster than any real melt's, and the glass has no hydrogen or pores, so a deposited film may be denser or lighter. This composition may crystallise, unmix or lose nitrogen when it is really melted.", "check_against_measurements": {"summary": "This method's density was compared with 56 measurements on bulk silicate, aluminate and oxynitride glasses, of which 23 were new after the potential's last refit. It was 4% low on average and 11% low at worst, in the only glass with Ta, and a change between two glasses was off by 3.7% (root mean square). Only one glass had Ti, and every one with nitrogen also had Mg, Sr, Sc, Y or La. The number density is the same quantity over the known mean mass, so it has the same errors. No deposited film was compared, and nor was any gap, formation energy or coordination number.", "properties": {"density": {"bar": "met", "least_change_taken_as_resolved": "8%"}, "number density": {"bar": "met", "least_change_taken_as_resolved": "8%"}}}, "density_g_per_cm3": {"mean": 3.491, "standard_error": 0.009}, "atoms_per_nm3": {"mean": 78.937, "standard_error": 0.204}, "mean_coordination": {"mean": 4.925, "standard_error": 0.011}, "formation_energy_ev_per_atom": {"mean": -2.689, "standard_error": 0.015}, "r2scan_gap_ev": {"mean": 3.44, "standard_error": 0.161}, "hse06_gap_ev": {"mean": 4.533, "standard_error": 0.163}, "each_glass_density_g_per_cm3": [3.456, 3.483, 3.527, 3.457, 3.551, 3.524, 3.502, 3.49, 3.467, 3.519, 3.431, 3.424, 3.506, 3.52, 3.493, 3.512], "neighbours": {"Sc": {"O": {"number": 4.312, "distance_angstrom": 2.167}, "N": {"number": 1.411, "distance_angstrom": 2.269}}, "Si": {"O": {"number": 2.301, "distance_angstrom": 1.653}, "N": {"number": 1.705, "distance_angstrom": 1.72}}, "Y": {"O": {"number": 5.082, "distance_angstrom": 2.379}, "N": {"number": 1.546, "distance_angstrom": 2.514}}}, "small_cells": {"asked": 6, "relaxed": 6, "with_hse06": 6, "whose_relaxation_ended_early": 0, "with_crystalline_order": 0}, "run_times": ["a learned potential's quench at 7 K/ps in LAMMPS, 4 melts to a run, 4 runs (399 to 402 atoms): 3,826 to 3,979 s each on 4 vCPUs (AMD EPYC).", "a learned potential's quench of 6 small cells in LAMMPS (79 atoms): 297 s on 4 vCPUs (AMD EPYC).", "r²SCAN relaxation, 6 runs (79 to 82 atoms): 45 to 120 s each on 16 vCPUs (Intel Xeon).", "r²SCAN single point, 6 runs (79 to 82 atoms): 9 to 14 s each on 16 vCPUs (AMD EPYC, Intel Xeon).", "HSE06 single point, 6 runs (79 to 82 atoms): 20 to 33 s each on 16 vCPUs (Intel Xeon)."]}